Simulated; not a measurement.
{"formula": "Na2TlCeSe4", "space_group": "P2/m", "property": "electric field gradients and quadrupole couplings", "method": {"name": "r²SCAN+rVV10", "program": "dft", "known_error": "In our tests on 74 crystals, none a known magnet or with a U, 83 quadrupole couplings lay typically 10% from the measured ones, but small ones can be far off, and in four salts with nearly degenerate d orbitals Fe's Mössbauer splittings were mostly 1.6 to 3 times too large."}, "notes": ["The gradients are for atoms at rest. Vzz is the tensor's principal value of largest size. A coupling is the size of eQVzz/h, for the isotope's tabulated quadrupole moment Q (Stone, IAEA, INDC(NDS)-0833, 2021). A site's number counts its element's sites in the structure's order.", "Spin–orbit coupling is left out, which can move the gradients at and beside Tl and Ce. In our tests it moved some heavy elements' by next to nothing, and Bi's in Bi₂Se₃ by over half.", "We haven't compared a gradient at Tl with measurement, so the known error doesn't cover it.", "The gradients are those of the magnetic state, whose order, uneven filling of the orbitals or slight distortion can give a site a gradient or an asymmetry that the structure's symmetry forbids. Where it makes a site's atoms differ, the largest is given. An NQR line leaves out the hyperfine field of that order, which would split it.", "The remaining notes are on the crystal's structure and ground state.", "r²SCAN leaves the 4f electron of trivalent Ce at the Fermi level, which can make an insulator a metal. A partly filled 4f shell has several states in r²SCAN, and a calculation can end in one that is up to 0.1 eV per atom above the lowest.", "r²SCAN+rVV10 can give a metal moments that are too large, or that the real one lacks, and can choose the wrong order."], "caution": "Some of these results are doubtful; see the notes after them.", "structure": {"cell": {"a": 7.374, "b": 4.165, "c": 7.229, "beta": 109.72}, "sites": [["Na", "1a", 0, 0, 0], ["Na", "1f", 0, 0.5, 0.5], ["Tl", "1e", 0.5, 0.5, 0], ["Ce", "1g", 0.5, 0, 0.5], ["Se", "2m", 0.2642, 0, 0.7586], ["Se", "2n", 0.2568, 0.5, 0.258]], "relaxed_in": "r²SCAN+rVV10", "starting_structure": "a calculated one from the Alexandria database"}, "values": {"sites": {"Na1": {"Vzz_1e21_V_per_m2": -0.08, "asymmetry": 0.27, "Vzz_axis": "at 46° to its shortest bond (to Se)", "isotope": "23Na", "quadrupole_coupling_size_MHz": 0.202, "highest_NQR_line_MHz": 0.102}, "Na2": {"Vzz_1e21_V_per_m2": -0.29, "asymmetry": 0.16, "Vzz_axis": "at 20° to its shortest bond (to Se)", "isotope": "23Na", "quadrupole_coupling_size_MHz": 0.721, "highest_NQR_line_MHz": 0.362}, "Tl": {"Vzz_1e21_V_per_m2": 9.12, "asymmetry": 0.23}, "Ce": {"Vzz_1e21_V_per_m2": null}, "Se1": {"Vzz_1e21_V_per_m2": -17.9, "asymmetry": 0.25}, "Se2": {"Vzz_1e21_V_per_m2": 12.0, "asymmetry": 0.07}}}, "ground_state": {"method": "r²SCAN+rVV10", "program": "dft", "energy_above_hull_meV_per_atom": 46, "magnetic_order": "ferromagnetic", "kind_of_order_is_decided_in_this_method": false}, "notes_on_the_results": {"notes": ["In 10²¹ V/m², Vzz comes out as −2.44 (asymmetry 0.80) at Ce. That isn't given as a value, since the f shell may be partly filled, and this calculation can't be relied on for which of its orbitals are filled.", "At Tl, Se1 and Se2, a coarser mesh of k-points may change the gradient by up to a quarter, or by 0.04 × 10²¹ V/m² where it is small.", "Where the asymmetry is near 1, Vzz's sign and axis say little.", "The remaining notes are on the crystal's structure and ground state.", "The magnetic order is undecided, since the lowest states are too close to rank with confidence."]}, "run_times": {"this_property": ["r²SCAN+rVV10 single point with electric field gradients, 2 runs (8 atoms, spin-polarised): 4.0 min (960 k-points) and 8.0 min (1,936 k-points) on 16 vCPUs (Intel Xeon)."]}}